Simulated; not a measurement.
{"formula": "La3Zn3Al8", "space_group": "Immm", "property": "optical response and colour of a metal", "method": {"name": "r²SCAN", "program": "dft", "known_error": "In our tests on 21 metals, its reflectance near 633 nm missed the measured one by 4 percentage points in the median, but by 19 to 28 in copper, TiN and AuAl₂, and in an earlier test by 38 in VN."}, "notes": ["The spectrum is that of independent particles, without local fields or spin–orbit coupling. The free electrons' damping isn't calculated, but taken as 0.1 eV. The transitions between bands are smeared by 0.1 eV, and their lifetimes, which would smooth peaks and dips, are left out.", "A reflectance is a flat surface's at normal incidence, and the colour is that of its mirror reflection in daylight. They and ε are means over polarisations. The film is free-standing and has that mean ε, and the sunlight is AM1.5G. The sphere is far smaller than the wavelength, and a value for a range is a mean over photon energy.", "r²SCAN misplaces the f levels of La, so the transitions from or to them are unreliable.", "The lowest plasmon is taken as the first energy at which ε₁ rises through zero with an ε₂ under 2, or under 5 if that zero is sharp. The strongest peak of energy loss can lie far higher. Over 8 eV ε₁ often grazes zero, so the plasmon can be many eV wide, and another zero could have counted. Its energy hasn't been tested against measurement."], "values": {"unscreened_plasma_energy_of_free_electrons_eV": 3.49, "least_unscreened_plasma_energy_over_polarisations_eV": 3.16, "polarisation_of_plasmon_and_onset": "along c", "lowest_plasmon_eV": 13.5, "interband_onset_eV": null, "reflectance_percent": {"450 nm": 64, "550 nm": 61, "633 nm": 62, "650 nm": 62}, "permittivity_at_633_nm": {"ε1": -2.9, "ε2": 31}, "interband_ε2": {"0.5 eV": 71, "0.75 eV": 50, "1 eV": 45, "1.25 eV": 41, "1.5 eV": 33, "2 eV": 30, "3 eV": 16, "5 eV": 7.1}, "plasmonic_quality_−ε1/ε2_at_633_nm": 0.1, "colour_CIELAB": {"L*": 83, "a*": 1, "b*": -2, "C*": 2}, "sunlight_absorbed_by_an_opaque_piece_percent": 36, "daylight_through_a_10_nm_film_percent": 15, "width_of_hyperbolic_range_eV": 0.0, "absorption_of_a_small_sphere_in_water_um2_per_um3": {"400 to 700 nm": 11, "700 to 1350 nm": 3.8}, "mean_interband_ε2_from_800_to_2500_nm": 46}, "structure": {"cell": {"a": 4.43, "b": 10.195, "c": 12.779}, "sites": [["La", "2a", 0, 0, 0], ["La", "4i", 0, 0, 0.3167], ["Zn", "2d", 0.5, 0, 0.5], ["Zn", "4h", 0, 0.2233, 0.5], ["Al", "8l", 0, 0.278, 0.1275], ["Al", "8l", 0, 0.3665, 0.3345]], "relaxed_in": "r²SCAN", "starting_structure": "a calculated one from the Alexandria database"}, "ground_state": {"method": "r²SCAN", "program": "dft", "energy_above_hull_meV_per_atom": 87, "magnetic_order": "none"}, "notes_on_the_results": {"notes": ["The free electrons' plasma energy is 3.49 eV (3.5 along a, 3.2 along b and 3.7 along c). The plasmon is given for light polarised along c, where the crystal conducts best. That polarisation's ε₁ first rises through zero at 0.84 eV, but with an ε₂ of 44 that is too damped to count as a plasmon. The lowest zero that is sharp, or has little loss, is the plasmon at 13.50 eV.", "For light polarised along c, the ε₂ of the transitions between bands is already over 1 at 0.3 eV, the lowest energy that is looked at, so no onset is given. A clear window, in which it stays under 1 just above the plasmon, is looked for only where the plasmon lies under 5 eV.", "At 633 nm, depending on the polarisation, it reflects 61% along a, 62% along b and 63% along c, a contrast of 2 points.", "The absorption of a small sphere of it in water has no strong, clear peak between 0.5 and 5 eV, but rises to 72 μm² per μm³ by 5 eV. The sphere's plasmon needs ε₁ near −3.5 and a small ε₂.", "From 0.70 eV to 1.92 eV, ε₁ is negative for one polarisation and positive for another. But to count as hyperbolic it has to be larger in size than ε₂ in both, and no such range is 0.05 eV wide. Within that stretch it comes nearest at 1.17 eV, where ε is 6.0 + 41i along a, −6.5 + 45i along b and 0.72 + 50i along c."]}, "run_times": {"this_property": ["r²SCAN single point with independent-particle optics (14 atoms, 288 k-points, 144-point k-mesh for the optics, 167 bands, k·p interpolation between the k-points): 45 s on 16 vCPUs (AMD EPYC)."]}}